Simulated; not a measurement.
{"material": "amorphous In₆₂Sn₃₈ oxide", "family": "amorphous oxide semiconductors", "design": {"base": "In", "second": "Sn", "second_percent": 38, "third": null, "third_percent": 0, "fourth": null, "fourth_percent": 0}, "nominal_atomic_percent": {"In": 23.05, "O": 62.83, "Sn": 14.13}, "method": "One cell of this glass, which learned potentials quenched from the melt and DFT then relaxed. One cell's values scatter about the glass's. Springs kept the hot anions from pairing. So fast a quench leaves more disorder than a real glass has, and the composition may really crystallise or unmix. VASP then calculated the cells in r²SCAN+rVV10 at one k-point, without spin. A cell counts as relaxed if no force is over 0.15 eV/Å. A learned potential proposes how the ions follow a strain or a field, and directions in which it slides are pinned. That can leave one cell's modulus a fifth too high. The moduli are Voigt's averages, an upper bound. Neighbours are counted within 1.32 times the cation's usual distance to its three nearest anions, and their means are over the cations. The mean bond length averages each kind of bond's median. The formation energy is from the elements' crystals and molecules, whose runs had their own cutoff and k-meshes, with no correction. The electrons' responses are plain r²SCAN's. ε∞ is from our DFT code, by perturbation theory on a 3×3×3 mesh, with the cells as VASP had relaxed them. The ions' part of κ is VASP's, with Born charges from a finite field at one k-point. The spectrum is VASP's, of independent electrons on a 3×3×3 mesh, with the empty bands raised by HSE06's shift. Tauc's line is fitted where α is 30,000 to 200,000 per cm, and no gap is given where it ends well below the cells' lowest transitions. The index is at 633 nm, from our DFT code's ε∞, with that spectrum's dispersion.", "check_against_measurements": {"summary": "Against measurements on dense films and bulk glasses of oxides and oxynitrides, this method's mean error, and its root-mean-square error in a change, were: density 1% low and 5% (45 cases); Young's modulus 18% low and 21% (29 cases); index 1% high and 3% (34 cases); dielectric constant κ 3% low and 37% (76 cases); Tauc gap 13% low and 23% (31 cases, and 1 with no value). Over amorphous materials of all sorts, they were 1% high and 2% for 50 bond lengths, and 1% high and 13% for 53 coordination numbers. No formation energy or thermal conductivity was compared. Those cases had ε∞ from VASP's finite field at one k-point, so the index and κ with our DFT code's ε∞ haven't been compared with measurements.", "properties": {"density": {"bar": "met", "least_change_taken_as_resolved": "12%"}, "Young's modulus": {"bar": "missed, with an error in a change of 21% (23% among films), against a bar of 11% and 64% for predicting no change", "least_change_taken_as_resolved": "26%"}, "refractive index": {"bar": "missed, with an error in a change of 4.1% among films, against a bar of 3.5% and 19% for predicting no change", "least_change_taken_as_resolved": "7%"}, "dielectric constant κ": {"bar": "missed, with an error in a change of 37% (45% among films), against a bar of 15% and 90% for predicting no change", "least_change_taken_as_resolved": "57%"}, "mean bond length": {"bar": "missed, with an error in a change of 2.7% among films, against a bar of 2% and 22% for predicting no change", "least_change_taken_as_resolved": "4%"}, "mean coordination number": {"bar": "missed, with an error in a change of 13% (15% among films), against a bar of 10% and 69% for predicting no change", "least_change_taken_as_resolved": "17%"}}}, "atoms_in_the_cell": {"In": 22, "O": 61, "Sn": 14}, "density_g_per_cm3": 6.736, "youngs_modulus_gpa": 118.85, "mean_coordination": 5.722, "mean_bond_length_angstrom": 2.128, "formation_energy_ev_per_atom": -1.786, "static_dielectric_constant": 14.892, "refractive_index": 2.161, "bulk_modulus_gpa": 117.432, "shear_modulus_gpa": 44.636, "electronic_dielectric_constant": 4.381, "hse06_gap_between_levels_at_gamma_ev": 1.972, "failures": [], "structure_from_the_learned_potential": {"cubic_cell_side_angstrom": 10.85, "positions_angstrom": {"In": [[10.521, 9.639, 6.654], [8.91, 2.548, 8.965], [1.351, 3.691, 7.862], [4.549, 2.779, 10.293], [3.099, 9.594, 1.274], [3.2, 0.477, 7.425], [9.696, 0.05, 1.318], [7.27, 7.602, 6.725], [7.148, 5.296, 9.767], [4.705, 0.456, 4.164], [9.799, 7.837, 3.864], [8.081, 7.311, 1.13], [4.186, 7.654, 4.228], [5.28, 8.709, 9.204], [9.162, 4.485, 6.243], [6.931, 5.33, 3.799], [8.507, 9.367, 9.496], [1.203, 6.771, 6.017], [7.752, 0.155, 6.876], [4.451, 6.347, 1.189], [1.658, 10.12, 4.1], [5.707, 2.693, 7.161]], "O": [[8.631, 1.619, 2.405], [1.807, 9.006, 10.542], [5.978, 8.312, 5.128], [3.501, 2.917, 3.454], [9.942, 1.301, 10.224], [4.534, 10.179, 10.703], [1.327, 8.975, 2.346], [3.542, 9.404, 8.148], [4.492, 1.665, 8.595], [10.262, 6.687, 2.082], [10.316, 2.803, 7.215], [8.481, 4.643, 2.404], [10.439, 5.933, 4.656], [3.251, 0.38, 2.603], [7.25, 1.652, 8.169], [9.429, 0.813, 5.427], [9.047, 9.649, 2.937], [6.007, 10.28, 2.702], [2.608, 2.396, 0.369], [6.804, 9.438, 7.953], [5.598, 4.154, 8.937], [2.144, 6.351, 1.252], [1.306, 0.195, 6.162], [3.526, 9.575, 4.77], [0.691, 8.138, 7.695], [0.883, 1.23, 3.758], [1.701, 1.596, 8.431], [4.564, 4.433, 6.435], [4.294, 8.116, 2.176], [7.497, 3.08, 5.92], [2.603, 6.201, 4.614], [0.524, 8.573, 5.023], [0.963, 3.833, 1.992], [6.045, 6.74, 8.261], [6.877, 0.352, 4.916], [3.937, 4.458, 0.624], [7.753, 5.881, 5.612], [0.161, 5.43, 7.267], [9.794, 8.82, 0.347], [8.691, 4.695, 8.326], [4.894, 5.628, 3.652], [7.978, 0.116, 0.058], [9.897, 3.312, 4.463], [3.949, 7.077, 9.834], [2.87, 4.466, 9.043], [8.619, 8.886, 5.543], [4.418, 1.399, 5.948], [2.937, 6.742, 7.344], [5.808, 1.831, 0.886], [6.624, 3.131, 3.388], [0.862, 6.556, 9.911], [8.907, 6.225, 10.464], [1.809, 3.429, 5.789], [7.865, 3.455, 10.578], [0.511, 3.709, 9.956], [7.683, 7.397, 3.163], [6.459, 5.878, 0.859], [8.907, 7.716, 8.119], [6.822, 8.652, 10.79], [9.431, 10.578, 8.063], [0.873, 0.71, 1.182]], "Sn": [[2.074, 2.045, 2.346], [0.659, 7.748, 0.859], [8.125, 1.998, 4.355], [2.292, 7.978, 8.873], [3.476, 4.385, 4.744], [6.208, 10.647, 0.757], [1.971, 4.692, 0.13], [7.412, 2.987, 1.534], [7.301, 9.34, 3.97], [0.979, 1.665, 10.241], [4.343, 5.59, 8.182], [0.317, 1.929, 5.559], [10.025, 6.256, 8.83], [10.375, 4.777, 3.006]]}}, "structure_relaxed_by_dft": {"cubic_cell_side_angstrom": 10.838, "positions_angstrom": {"In": [[10.529, 9.659, 6.646], [8.89, 2.521, 8.954], [1.345, 3.68, 7.843], [4.568, 2.762, 10.296], [3.074, 9.618, 1.26], [3.206, 0.489, 7.403], [9.702, 0.04, 1.325], [7.265, 7.587, 6.724], [7.135, 5.284, 9.76], [4.716, 0.466, 4.154], [9.814, 7.846, 3.856], [8.085, 7.296, 1.128], [4.166, 7.656, 4.222], [5.274, 8.7, 9.197], [9.145, 4.478, 6.239], [6.919, 5.34, 3.783], [8.503, 9.347, 9.487], [1.194, 6.766, 6.017], [7.744, 0.143, 6.868], [4.448, 6.35, 1.197], [1.67, 10.12, 4.097], [5.703, 2.7, 7.151]], "O": [[8.61, 1.608, 2.396], [1.792, 9.008, 10.518], [5.967, 8.288, 5.126], [3.494, 2.927, 3.443], [9.928, 1.318, 10.247], [4.533, 10.174, 10.685], [1.302, 8.972, 2.349], [3.535, 9.409, 8.144], [4.471, 1.68, 8.579], [10.259, 6.675, 2.085], [10.3, 2.791, 7.198], [8.476, 4.635, 2.399], [10.417, 5.928, 4.665], [3.268, 0.398, 2.593], [7.226, 1.635, 8.162], [9.426, 0.8, 5.418], [9.036, 9.646, 2.941], [6.013, 10.254, 2.7], [2.611, 2.404, 0.358], [6.802, 9.42, 7.945], [5.582, 4.151, 8.924], [2.141, 6.34, 1.265], [1.317, 0.215, 6.147], [3.538, 9.583, 4.773], [0.68, 8.144, 7.687], [0.879, 1.24, 3.73], [1.687, 1.58, 8.417], [4.55, 4.44, 6.425], [4.257, 8.129, 2.17], [7.486, 3.075, 5.91], [2.578, 6.198, 4.596], [0.539, 8.576, 5.023], [0.965, 3.832, 1.986], [6.035, 6.734, 8.256], [6.873, 0.346, 4.905], [3.948, 4.456, 0.619], [7.73, 5.864, 5.611], [0.161, 5.42, 7.268], [9.782, 8.792, 0.348], [8.671, 4.668, 8.322], [4.879, 5.633, 3.635], [7.981, 0.105, 0.053], [9.877, 3.306, 4.445], [3.932, 7.071, 9.819], [2.85, 4.484, 9.019], [8.617, 8.876, 5.554], [4.415, 1.423, 5.926], [2.942, 6.752, 7.316], [5.802, 1.804, 0.905], [6.602, 3.126, 3.39], [0.87, 6.548, 9.898], [8.922, 6.152, 10.495], [1.804, 3.435, 5.763], [7.81, 3.422, 10.554], [0.51, 3.71, 9.946], [7.689, 7.384, 3.165], [6.455, 5.865, 0.874], [8.884, 7.669, 8.149], [6.811, 8.62, 10.776], [9.427, 10.57, 8.069], [0.906, 0.676, 1.168]], "Sn": [[2.083, 2.051, 2.331], [0.666, 7.733, 0.858], [8.113, 1.991, 4.347], [2.285, 7.981, 8.852], [3.47, 4.392, 4.73], [6.212, 10.615, 0.759], [1.985, 4.695, 0.118], [7.391, 2.984, 1.54], [7.293, 9.314, 3.975], [0.98, 1.662, 10.23], [4.333, 5.589, 8.172], [0.315, 1.936, 5.533], [10.012, 6.211, 8.845], [10.369, 4.78, 3.004]]}}, "run_times": ["r²SCAN response to a field in our DFT code, 4 runs (97 to 102 atoms): 27 to 32 s each on one H100."]}